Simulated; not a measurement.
{"formula": "CsRbGeCl4", "space_group": "I4mm", "property": "band gap", "method": {"name": "HSE06, without phonons or spin–orbit coupling, but for the values that name the coupling", "program": "dft", "known_error": "In our tests on 31 oxides and halides of Zn, Cd, Ga, In, Ge, Sn or Sb, HSE06's gap was nearly always narrower than the measured one, by 0.55 eV on average."}, "notes": ["Coordinates of k are in the reciprocal axes of the conventional cell."], "values": {"band_gap_eV": 2.15, "gap_type": "direct", "valence_top_at": "zone-boundary point k = (0.5, 0.5, 0)", "conduction_bottom_at": "zone-boundary point k = (0.5, 0.5, 0)", "least_direct_gap_eV": 2.15, "band_gap_with_spin_orbit_eV": 2.1}, "structure": {"cell": {"a": 5.189, "c": 16.702}, "sites": [["Cs", "2a", 0, 0, 0], ["Rb", "2a", 0, 0, 0.2825], ["Ge", "2a", 0, 0, 0.6456], ["Cl", "2a", 0, 0, 0.4762], ["Cl", "2a", 0, 0, 0.797], ["Cl", "4b", 0, 0.5, 0.1483]], "relaxed_in": "r²SCAN+rVV10", "starting_structure": "a calculated one from the Alexandria database"}, "ground_state": {"method": "r²SCAN+rVV10", "program": "dft", "energy_above_hull_meV_per_atom": 32, "band_gap_eV": 1.67, "magnetic_order": "none"}, "notes_on_the_results": {"notes": ["The gap with spin–orbit coupling is HSE06's, less the 0.05 eV that the coupling takes from the gap in r²SCAN on this structure."]}, "run_times": {"this_property": ["HSE06 single point with band energies (7 atoms, 75 k-points, bands at 2 k-points): 10 s on 16 vCPUs (AMD EPYC).", "r²SCAN single point, 2 runs (7 atoms): 7 s (36 k-points) and 21 s (200 k-points) on 4 vCPUs (Intel Xeon).", "r²SCAN single point with band energies, 4 runs (7 atoms, 36 k-points): from 7 s (bands at 7 k-points) to 12 s (bands at 5 k-points) on 4 vCPUs (Intel Xeon), summing to 42 s.", "r²SCAN+SOC single point with band energies (7 atoms, 36 k-points, with a search for the band edges over many further k-points): 12 s on 16 vCPUs (AMD EPYC).", "Together these used 11 vCPU-minutes.", "Of these, the runs added for a study of the band edges with spin–orbit coupling (methods run: r²SCAN, r²SCAN+SOC) used 7.9 vCPU-minutes.", "A calculation may also rest on runs that weren't added for it."]}}